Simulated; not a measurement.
{"formula": "BaAg(SO4)2", "space_group": "C2/m", "property": "magnetic ordering temperature, exchange couplings and magnons", "method": {"name": "r²SCAN fit to collinear orders' energies, with a classical Monte Carlo", "program": "The DFT code and UppASD 6.0.2", "known_error": "Our tests had too few crystals with such spins to give its error."}, "notes": ["The couplings are from the energies of collinear orders, with the relaxed crystal held. 10 runs were made, in cells of up to 24 atoms. The k-meshes have 54 to 60 points.", "The Curie–Weiss temperature is much rougher than an ordering temperature, and can have the wrong sign where couplings compete.", "A coupling's neighbours are the number of such pairs that an atom of its first site has, on average.", "With the same couplings, quantum spins S would have mean-field and Curie–Weiss temperatures (S + 1)/S times as large as these classical ones.", "The remaining notes are on the crystal's structure and ground state.", "r²SCAN can choose the wrong magnetic order, or give one to a crystal that really has none."], "caution": "Some of these results are doubtful; see the notes after them.", "values": {"neel_temperature_K": 14, "mean_field_temperature_K": 128, "curie_weiss_temperature_K": -125, "model_keeps_the_order": true, "magnon_bandwidth_meV": 67, "fastest_magnon_speed_km_per_s": 52, "mean_spins_with_what_they_induce_μB": {"Ag": 1.0}, "chief_couplings": [{"pair": "Ag–Ag", "distance_Å": 5.05, "neighbours": 4, "spins": "half opposed", "J_meV": 0.19}, {"pair": "Ag–Ag", "distance_Å": 5.25, "neighbours": 2, "spins": "opposed", "J_meV": -16.3}, {"pair": "Ag–Ag", "distance_Å": 8.01, "neighbours": 2, "spins": "opposed", "J_meV": -0.23}]}, "structure": {"cell": {"a": 8.626, "b": 5.254, "c": 8.009, "beta": 92.51}, "sites": [["Ag", "2a", 0, 0, 0], ["Ba", "2c", 0, 0, 0.5], ["S", "4i", 0.3878, 0, 0.7776], ["O", "4i", 0.276, 0, 0.9053], ["O", "4i", 0.321, 0, 0.6029], ["O", "8j", 0.0087, 0.2694, 0.2082]], "relaxed_in": "r²SCAN", "starting_structure": "a calculated one, made by putting other elements into a structure from the Materials Project or the Crystallography Open Database and relaxing it with the learned potential PET-OMat"}, "ground_state": {"method": "r²SCAN", "program": "dft", "energy_above_hull_meV_per_atom": 43, "magnetic_order": "antiferromagnetic"}, "notes_on_the_results": {"notes": ["They are fitted to E = −Σ J e·e over pairs of unit vectors, so a positive J favours parallel spins. There are 4 couplings, out to 9.3 Å, which take in those of longer bonds. Of the couplings, 1 is too small to tell from none, and taken as none. The fit has no separate term for 2 bonds within that reach. The fit misses the energies by 0.05 meV per spin, where those energies span 33 meV per spin. Divalent silver is like divalent copper, for which KCuF₃ came out over four times too warm, and it has hardly been tested here.", "All of one atom's couplings add up to: Ag +33.1 meV. In such a sum each counts as positive where it favours this order. In the model, parallel spins lie 33 meV per spin above this order, with the structure held.", "In the model this order is stable against every small turn, so no spiral, canting or other order lies lower.", "In one direction its order has next to no stiffness, since its layers or chains are hardly coupled or since couplings cancel, and a lone layer or chain of such spins never quite orders. So the Monte Carlo's figure is only an estimate: the temperature at which the order spreads across the finite sample that was simulated, or across one of its layers. Whether and where the real crystal orders would depend on its anisotropy and on quantum fluctuations, which are left out.", "The magnons are from linear spin-wave theory without anisotropy. The long waves' speed in the slowest direction couldn't be settled.", "The remaining notes are on the crystal's structure and ground state.", "Without a U, the gap in r²SCAN of a compound with moments on an open d shell can be several times too narrow."]}, "run_times": {"this_property": ["r²SCAN single point, 10 runs (24 atoms, spin-polarised): from 12 s (54 k-points) to 24 s (60 k-points) on 16 vCPUs (AMD EPYC), summing to 2.5 min.", "UppASD, classical Heisenberg Monte Carlo temperature scan with the model's ground state and spin waves (2 spins and 8 couplings per cell, supercells of some thousands of spins): 31 s on 16 vCPUs (AMD EPYC).", "Together these used 48 vCPU-minutes."]}}